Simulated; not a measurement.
{"property": "core-level binding energies and their shifts (XPS)", "surface": "Ru(0001), with a quarter layer of O in hcp hollows (2×2)", "species": "PhSH (benzenethiol), adsorbed whole. Its S is bonded to 1 Ru of the surface. It donates 1 hydrogen bond.", "structure_from": "r²SCAN+rVV10 in our DFT code relaxed it, after a search with a learned potential. It's the lowest structure found in which the adsorbate stays whole, but the search also met a lower product of a reaction. In that functional it lies at -1.81 eV from the clean slab and the free adsorbate.", "series": ["Core levels after adsorption of H2S and the thiols, RSH, on Ru(0001), with a quarter layer of O in hcp hollows (2×2), changing the group R", "Core levels after adsorption of substituted benzenes on Ru(0001), with a quarter layer of O in hcp hollows (2×2), changing the substituent", "Core levels after adsorption of PhSH on metals with adsorbed O, changing the metal, with its usual cover of O", "Core levels after adsorption of PhSH on the metals, nitrides and oxides that meet in selective deposition, changing the surface", "Core levels after adsorption of PhSH on Ru(0001), changing how the surface is ended"], "slab": "The slab was cut from the bulk crystal, with 4 atomic layers. The lowest 2 are held at the bulk's places. Here its cell has 64 Ru, 4 O, S, 6 C and 6 H in all, on 1.01 nm², which makes 0.99 of the added species per nm².", "definition": "A binding energy is the energy that takes one electron out of that atom's core shell, with the other electrons relaxed and the nuclei held, as in the main line of an X-ray photoelectron spectrum (XPS). It counts from the Fermi level. For a shift from a gas, the clean face's work function is added. A shift is this line less the other, so that a positive one is a higher binding energy. Its initial-state part is the change in the depth of the shell's Kohn–Sham level without a hole, and its final-state part is the rest, which is negative where the hole is better screened. Satellites, multiplets and vibrations are left out.", "method": "Plane-wave PAW DFT in VASP 6.6.1, in r²SCAN, RPBE and PBEsol, all on that one structure, with a cutoff of 450 eV, real-space projectors, Gaussian smearing of 0.15 eV, a shifted 3×3 mesh, and the Coulomb kernel cut off across the vacuum. The PAW files are Ru, O, S_GW, C and H. Each energy is the difference of two self-consistent total energies, with and without the hole (ΔSCF). The hole is spherical and has no spin, and the rest of the core is frozen. The runs have no spin. The electron goes to the Fermi level. Our own classical correction, for a charge and its mirror image with the calculated dipole, takes out the repulsion of the hole's periodic images. Charges are Bader's, from critic2, and count the hole's own. They're only a rough guide to a shift, since a hole makes its atom's basin swell, and the border between two atoms of one element moves easily. So a species' gain of Bader electrons overstates what the hole draws from the slab, most of all where its atom is bonded to the surface. A bond here is a distance within about 0.4 Å of the sum of two covalent radii.", "scale": "The calculation gives only differences, so each functional is made to match one measured line of each element, which no shift depends on: S 2p3/2 at 170.2 eV in H2S gas (as given by Jolly, 1980); C 1s at 290.84 eV in CH4 gas (as given by Wang and Chong, 2025); Ru 3d5/2 at 280 eV from the Fermi level in ruthenium (as given by the X-Ray Data Booklet).", "known_errors": "Our lab check was on faces of metals, clean and with atoms or small molecules. r²SCAN missed 19 measured shifts of the substrate's own top atoms by 0.07 eV on average, or 20% of their mean size (RPBE by 0.06 eV and PBEsol by 0.06 eV), and by 0.1 at most, and had the right sign in 15 of the 15 of 0.2 eV or more. It missed 34 binding energies by 0.20 eV on average, or 0.05% (RPBE by 0.26 eV and PBEsol by 0.27 eV), and by 0.7 at most. In a change of those from one species or surface to another it missed by 0.29 eV, or 23% of the changes' mean size. That met our own marks. It had no case like this one, with such a species on this sort of substrate, so these values' errors may be larger. On the molecules by which we chose the PAW files, r²SCAN's shifts differed on average from those of all-electron PySCF, whose whole core relaxes, by 0.29 eV for S (6%; 6 molecules; 0.05 eV in the final-state part alone), 0.05 eV for C (1%; 10 molecules; 0.03 eV in the final-state part alone) and 0.34 eV for Ru (5%; 3 molecules; 0.07 eV in the final-state part alone). In tests on Al, Cu or Ru, a line moved by 0.02 eV on average and 0.07 at most with the holes twice as far apart, at the same coverage (6 holes, in PBEsol); by 0.01 eV on average and 0.02 at most with a finer k-mesh (6 holes, in PBEsol); by 0.04 eV on average and 0.14 at most with a cutoff of 600 eV and exact projectors (6 holes, in r²SCAN). At the top of a tall species the holes' distance moved one by 0.11 eV. No thicker slab of a metal was tested. No shift of a surface species from a free molecule was checked against measurements, and such a one also has the error of the face's vacuum level. The lines are for this coverage, and include the field of the species in the other cells. In three PBEsol tests outside metals, a quarter of the coverage moved a line by 0.14 to 0.37 eV, or 14 to 27% of the species' change to the vacuum level. A line also depends on its structure: bonds 0.02 Å shorter moved one molecule's Hf 4f by 0.22 eV.", "substrate": {"about": "Its own lines are of a hole in a supercell of 96 atoms of the bulk crystal, at the slab's calculated lattice. The scales' crystals have lattices of their own, so even a pure metal's line can differ a little from the one that sets its scale.", "binding_energy_eV": {"Ru 3d5/2": {"r²SCAN": 279.99, "RPBE": 280.0, "PBEsol": 279.99}}, "clean_face's_work_function_eV": {"r²SCAN": 5.21, "RPBE": 5.02, "PBEsol": 5.3}, "work_function_with_the_species_in_r²SCAN_eV": 4.4}, "lines": [{"line": "S 2p3/2", "atom": "S1", "which_is": "S in PhSH, bonded to H and C, and to Ru of the surface", "atoms_like_it_with_itself": 1, "bond_lengths_ang": {"H": [1.35], "C": [1.78], "surface Ru": [2.4]}, "hydrogen_bonds": ["donated to O, 2.22 Å from the H"], "height_over_the_clean_face's_outermost_heavy_atom_ang": 1.2, "binding_energy_eV": {"r²SCAN": 163.54, "RPBE": 163.55, "PBEsol": 163.51}, "shifts": [{"from": "free PhSH's S bonded to H and C", "eV": {"r²SCAN": -0.66, "RPBE": -0.78, "PBEsol": -0.62}, "initial-state_part_in_r²SCAN_eV": 1.95, "final-state_part_in_r²SCAN_eV": -2.61}], "in_r²SCAN": {"bader_charge_without_and_with_the_hole_e": [0.07, -0.12], "species'_gain_of_bader_electrons_with_the_hole": 0.63, "correction_for_the_hole's_images_already_included_eV": -0.03}}, {"line": "C 1s", "atom": "C2", "which_is": "C in PhSH, bonded to 2 C and S", "atoms_like_it_with_itself": 1, "bond_lengths_ang": {"C": [1.39, 1.39], "S": [1.78]}, "height_over_the_clean_face's_outermost_heavy_atom_ang": 2.1, "binding_energy_eV": {"r²SCAN": 284.75, "RPBE": 284.71, "PBEsol": 284.78}, "shifts": [{"from": "free PhSH's C bonded to 2 C and S", "eV": {"r²SCAN": -1.19, "RPBE": -1.29, "PBEsol": -1.17}, "initial-state_part_in_r²SCAN_eV": 0.93, "final-state_part_in_r²SCAN_eV": -2.12}], "in_r²SCAN": {"bader_charge_without_and_with_the_hole_e": [-0.27, -1.25], "species'_gain_of_bader_electrons_with_the_hole": 0.63, "correction_for_the_hole's_images_already_included_eV": -0.06}}, {"line": "C 1s", "atom": "C3", "which_is": "C in PhSH, bonded to H and 2 C", "atoms_like_it_with_itself": 5, "bond_lengths_ang": {"H": [1.08], "C": [1.39, 1.39]}, "height_over_the_clean_face's_outermost_heavy_atom_ang": 3.0, "binding_energy_eV": {"r²SCAN": 284.38, "RPBE": 284.35, "PBEsol": 284.36}, "shifts": [{"from": "free PhSH's C bonded to H and 2 C (the one at 290.37 eV in r²SCAN, 1.39 and 1.39 Å from its heavy neighbours)", "eV": {"r²SCAN": -0.78, "RPBE": -0.89, "PBEsol": -0.77}, "initial-state_part_in_r²SCAN_eV": 1.0, "final-state_part_in_r²SCAN_eV": -1.78}], "in_r²SCAN": {"bader_charge_without_and_with_the_hole_e": [0.01, -1.25], "species'_gain_of_bader_electrons_with_the_hole": 0.62, "range_of_the_like_atoms'_initial-state_shifts_from_this_one_eV": [-0.05, 0.13], "correction_for_the_hole's_images_already_included_eV": -0.09}}, {"line": "Ru 3d5/2", "atom": "Ru4", "which_is": "surface Ru bonded to 9 Ru, and to S of the species", "atoms_like_it_with_itself": 1, "bond_lengths_ang": {"Ru": "2.60 to 2.72", "species S": [2.4]}, "height_over_the_clean_face's_outermost_heavy_atom_ang": -1.2, "binding_energy_eV": {"r²SCAN": 279.63, "RPBE": 279.67, "PBEsol": 279.68}, "shifts": [{"from": "the substrate's own line", "eV": {"r²SCAN": -0.36, "RPBE": -0.33, "PBEsol": -0.31}, "initial-state_part_in_r²SCAN_eV": -0.37, "final-state_part_in_r²SCAN_eV": 0.01}], "in_r²SCAN": {"bader_charge_without_and_with_the_hole_e": [0.04, -0.26], "correction_for_the_hole's_images_already_included_eV": 0.0}}], "agreement_of_the_functionals": {"shifts_whose_sign_they_agree_on": 4, "shifts_whose_sign_they_disagree_on": 0, "their_mean_span": "0.11 eV, or 15% of the shifts' mean size"}, "clean_face's_top_atoms'_binding_energies_in_r²SCAN_eV": ["Ru bonded to O and 9 Ru, 1.1 Å deep: 280.10", "Ru bonded to 9 Ru, 1.2 Å deep: 279.49", "Ru bonded to 12 Ru, 3.2 Å deep: 280.20"], "structure": {"about": "In Å, with z along the outward normal. The atoms with lines are numbered, and the rest of the species and the slab's nearest atoms follow.", "cell_ang": [[10.788, 0.0, 0.0], [-5.394, 9.343, 0.0], [0.0, 0.0, 22.0]], "atoms": ["S1 0.00 0.00 0.00", "C2 1.24 -0.91 0.89", "C3 2.16 -2.96 1.74", "Ru4 0.24 -0.19 -2.38", "C 1.11 -2.28 1.13", "C 3.32 -2.28 2.10", "C 3.43 -0.92 1.86", "C 2.39 -0.22 1.26", "H -1.02 -0.85 0.25", "H 0.22 -2.81 0.82", "H 2.07 -4.02 1.92", "H 4.14 -2.82 2.55", "H 4.34 -0.39 2.14", "H 2.48 0.84 1.06", "O -2.44 -1.75 -1.20", "Ru 0.26 -1.77 -4.44", "Ru -1.12 0.60 -4.44", "Ru 1.62 0.60 -4.44", "Ru -1.02 -2.58 -2.36", "Ru -2.47 -0.11 -2.36", "Ru 1.52 -2.58 -2.35", "Ru -1.18 2.12 -2.35", "Ru 2.96 -0.10 -2.35", "Ru 1.69 2.11 -2.35", "O 2.98 -1.76 -1.26", "O 0.26 2.93 -1.22"]}, "run_times": ["the ground state of a slab in VASP, in PBEsol and then RPBE and then r²SCAN (81 atoms): 1,219 s on 16 vCPUs (AMD EPYC).", "a core hole of a slab in VASP, in PBEsol and then RPBE and then r²SCAN, 4 runs (81 atoms): 1,452 to 2,669 s each on 16 vCPUs (AMD EPYC, Intel Xeon)."]}